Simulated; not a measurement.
{"step": "MoOI2* → MoOI* + I*", "covered_by": "O*, 12 in the cell, or 10.7 a nm²", "face": "Mo(110)", "about": "Part of a network of reactions for the thermal atomic layer deposition of Mo on itself. The slab was cut from the crystal at rev-vdW-DF2's lattice (a = 3.149 Å), and is 6.7 Å thick, with its lowest 50% of atoms held. In rev-vdW-DF2's tests of this slab with Cl, CO and an adatom, a finer k-mesh than the energies' moved an energy of adsorption by up to 0.03 eV (1.5%), a wider cell (where the site was the same) by 0.02 eV (0.8%), and more held layers by 0.02 eV (0.9%), where the percentages are of those energies' mean size. ", "method": "Plane-wave PAW DFT in our DFT code. rev-vdW-DF2 made the structures and vibrations, from starts that learned potentials proposed, and r²SCAN+rVV10, optB88-vdW and RPBE are single points on those structures. optB88-vdW is close kin to rev-vdW-DF2, so their agreement shows little. RPBE has no dispersion, so it binds large fragments too weakly, to the slab and to each other. A star marks what is adsorbed. Energies are electronic, with no zero-point energy unless they say so. PET-MAD ran with D3 dispersion. The slab is Mo64, with its lowest 32 atoms held, in a cell of 1.12 nm² by 25 Å, with a dipole correction. Its k-mesh is 2×2 shifted for structures and 3×3 for energies, which are extrapolated from a Gaussian smearing of 0.2 eV. Each energy had a search for lower electronic states. rev-vdW-DF2's also tested for a magnet, and the other methods have spin only where it found one. In a bond or a structure the slab's atoms are marked (s) and the layer's (l), and z is from the slab's highest atom under the layer alone. Atoms count as bonded within 1.22 times the sum of their covalent radii plus 0.1 Å, and hollows of different stacking aren't told apart. Wavenumbers are with the slab held still, so by the reduced mass the stretch of a bond to one of its atoms is too low, by up to about half where that atom is much the lighter. The layer is held still too, so the stretch of a heavy atom's bond to one of its light atoms can be several times too low. The layer's copies are spectators, and whatever the equation names is added to them. Every structure has that same count, which stay whole on the slab but are arranged anew, and its energy is taken against the layer alone, as its own search arranged it, which needn't be the lowest way. What is added can squeeze the spectators into the rest of a small cell, which can cost more than on a wide face at this coverage. Only a metal atom that is added, bare or in a complex, may bond to spectators, and not if one of its ligands is their like. Any other bond to one counts as another species, and so as another step. Whether such a layer would form, or last at a process's temperature, isn't tested here. Each reactant and product is at its lowest found, in a cell of its own with the whole layer.", "the_layer_alone_in_rev-vdW-DF2": {"copies_by_their_bonds": {"O to 3 Mo": 11, "O to 4 Mo": 1}}, "search": "The learned potential PET-MAD began 18 scans and 40 guesses with the bonds half made, tried tops in 80 further arrangements of the spectators, and refined the lowest. DFT tried 1 of its lowest paths, and a lower one may exist. Moves between sites, of the spectators too, are taken to be faster than the step.", "known_errors": ["Against 15 barriers of small molecules on Ru, Rh, Ir and NiAl, derived from measurements (three are those of functionals that match molecular beams, one of them RPBE), the mean absolute error was 0.41 eV (46% of the mean size) in rev-vdW-DF2, 0.50 (55%) in r²SCAN+rVV10, 0.35 (39%) in optB88-vdW and 0.16 (18%) in RPBE. On average rev-vdW-DF2 put the 7 from the gas 0.56 eV (77%) too low, the 5 splittings on the surface 0.29 eV (31%) too low and the 3 recombinations 0.28 eV (22%) too high. In rev-vdW-DF2, 29 differences between them of over 0.2 eV (0.87 on average) were 58% off, and 86% had the right sign. So rev-vdW-DF2 missed our pass mark (0.2 eV and 25%, with differences under 50% off and 85% right in sign). RPBE met it. Trends between faces are barely tested. No measured case had a halogen, a precursor or a large ligand, or was on Mo or a silicide.", "In all 26 whole reactions that were checked against tabulated enthalpies (of metal halides, carbonyls and RuO₄), all four methods put the way from the gaseous precursor to the film too far uphill, by a mean 1.6 to 1.9 eV a molecule (47% to 57% of the mean size). Their spread doesn't show this error, and how it's shared among the steps is unknown.", "That check is of clean faces. Among spectators only two values were checked, water's binding among O on Ru and CO's barrier to burning among O on Rh (with 0.44 of a layer, against the measured 0.5), and the mean absolute error was 0.18 eV (20% of the mean size) in rev-vdW-DF2, 0.33 (37%) in r²SCAN+rVV10, 0.18 (21%) in optB88-vdW and 0.27 (30%) in RPBE. These are too few for a pass.", "A lower arrangement may exist. A fragment that is no step's reactant has seldom had such a start.", "Of 161 random states and tops on covered faces, a search twice as long from another seed found one lower by over 0.1 eV for 29 (18%), by 1.12 eV at most, and only a higher one for 25. It found one for 1 of the 2 that had none.", "In 14 random cases with no spin in the narrower cells, VASP's r²SCAN+rVV10 gave the saddles' heights over their two ends within 0.008 eV of this program's on average (1.0% of their mean size), and 0.04 eV at worst."], "outcome": "On the lowest proposed path DFT found no saddle, and its products relaxed straight back to the reactants. The path may rise further, so the barrier is a lower bound for it. The top is no stationary point: DFT relaxed it with its reacting coordinates held where PET-MAD's path was highest, and with springs on any other bond within the adsorbate that was about to part.", "top_above_the_reactants_eV": {"covered": {"rev-vdW-DF2": 1.91, "r²SCAN+rVV10": 2.01, "optB88-vdW": 1.88, "RPBE": 2.04, "range": "0.16 eV, 8% of their mean size (0.13 eV without RPBE)"}, "clean": {"rev-vdW-DF2": 0.02, "r²SCAN+rVV10": 0.04, "optB88-vdW": -0.01, "RPBE": -0.02}}, "top_above_the_products_eV": {"covered": {"rev-vdW-DF2": 2.46, "r²SCAN+rVV10": 2.58, "optB88-vdW": 2.35, "RPBE": 2.5, "range": "0.23 eV, 9% of their mean size (0.23 eV without RPBE)"}, "clean": {"rev-vdW-DF2": 0.51, "r²SCAN+rVV10": 0.56, "optB88-vdW": 0.46, "RPBE": 0.53}}, "reaction_energy_eV": {"covered": {"rev-vdW-DF2": -0.55, "r²SCAN+rVV10": -0.56, "optB88-vdW": -0.46, "RPBE": -0.46, "range": "0.10 eV, 20% of their mean size (0.10 eV without RPBE)", "signs": "agree"}, "clean": {"rev-vdW-DF2": -0.49, "r²SCAN+rVV10": -0.52, "optB88-vdW": -0.47, "RPBE": -0.55}}, "rates": {"about": "By transition-state theory, at kT/h over the highest in free energy of the top and the two sides, with no tunnelling, diffusion or count of equivalent paths. Where two fragments meet, a constant is per site, and is to be multiplied by both coverages. The adsorbate's atoms vibrate harmonically on a rigid slab, with imaginary modes and those under 50 cm⁻¹ raised to that, which understates the entropy of what is loosely bound. They leave out the layer's own vibrations and the entropy of its arrangements.", "°C": [200, 300, 400], "forward": {"rev-vdW-DF2_zero_point_change_to_the_top_eV": 0.0, "rev-vdW-DF2_prefactor_over_the_top_at_300_°C_per_s": "1.2e+12", "log10_rate_constant_per_s": {"rev-vdW-DF2": [-8.3, -4.7, -2.2], "r²SCAN+rVV10": [-9.4, -5.6, -3.0], "optB88-vdW": [-8.0, -4.5, -2.0], "RPBE": [-9.7, -5.9, -3.2], "range": [1.7, 1.4, 1.2], "range_without_RPBE": [1.4, 1.1, 1.0]}}, "backward": {"rev-vdW-DF2_zero_point_change_to_the_top_eV": 0.0, "rev-vdW-DF2_prefactor_over_the_top_at_300_°C_per_s": "2.4e+12", "log10_rate_constant_per_s": {"rev-vdW-DF2": [-13.8, -9.2, -6.0], "r²SCAN+rVV10": [-15.1, -10.3, -6.9], "optB88-vdW": [-12.6, -8.2, -5.2], "RPBE": [-14.3, -9.6, -6.4], "range": [2.5, 2.1, 1.7], "range_without_RPBE": [2.5, 2.1, 1.7]}}}, "in_rev-vdW-DF2": {"apart": {"MoOI2*": "Mo to 4 Mo; I to 2 Mo; I to 1 Mo; O to 3 Mo", "MoOI*": "Mo to 4 Mo; I to 2 Mo; O to 3 Mo", "I*": "I to 3 Mo"}, "along_the_path": {"before": {"eV_against_the_top_on_the_structures_mesh": -1.57, "parting_Mo1–I2_Å": 2.69, "bonded": "Mo to 4 Mo; I to 2 Mo; I to 1 Mo; O to 3 Mo"}, "top": {"eV_against_the_top_on_the_structures_mesh": 0.0, "parting_Mo1–I2_Å": 5.03, "bonded": "Mo to 4 Mo; I to 3 Mo; O to 3 Mo"}}, "at_the_top": {"bonds_to_the_slab_Å": {"Mo1–Mo(s)": [2.54, 2.6, 2.72, 2.82], "I2–Mo(s)": [2.94, 3.17, 3.23], "O4–Mo(s)": [2.07, 2.1, 2.27]}, "own_bonds_Å": {"Mo1–I3": 2.58, "Mo1–O4": 2.02}, "bader_charge_e": -0.93, "bader_charges_e": {"Mo1": 0.65, "I2": -0.25, "I3": -0.28, "O4": -1.05}, "work_function_eV": {"the_layer_alone": 5.94, "with_it": 5.88}, "wavenumbers_cm-1": "16 17 31 81 85 111 128 157 260 408 421 531", "to_the_nearest_spectators_Å": ["O4–O(l) 2.72", "I2–O(l) 2.93", "O4–O(l) 2.96"], "structure_Å": "Mo1 0.00 0.00 1.73; I2 4.94 0.53 2.48; I3 -0.24 1.30 3.95; O4 0.23 -1.94 1.23; Mo(s) -1.59 1.35 -0.02; Mo(s) -1.12 -1.32 -0.21; Mo(s) 1.15 1.38 -0.06; Mo(s) 1.69 -1.29 -0.13; Mo(s) 3.78 1.35 -0.08; Mo(s) 4.27 -1.42 0.00; Mo(s) 6.77 1.56 0.11; Mo(s) 0.01 -3.80 -0.05; O(l) 2.94 -2.24 1.16; O(l) 5.64 0.00 -0.32; O(l) 1.31 -4.70 1.17"}}, "doubts": ["Some of these results are doubtful; see the notes after them."], "notes_on_the_results": {"doubts": ["In rev-vdW-DF2 1 of 5 starts of MoOI2* didn't stay as they were. The lowest of those bonded to a spectator, or changed or pushed off one, 0.11 eV above the given state.", "In rev-vdW-DF2 3 of 5 starts of MoOI2* on the clean face didn't stay as they were. The lowest of those became MoOI* + I*, 0.50 eV below the given state, which may be short-lived."]}, "run_times": ["a search for a fragment's layers with the learned potential PET-MAD (89 atoms): 1,288 s on 16 vCPUs (AMD EPYC).", "anneals by molecular dynamics, and relaxations with a learned potential, and not DFT (76 atoms): 125 s on one shared H100.", "relaxations with a learned potential, and not DFT (76 atoms): 2 s on one shared H100.", "rev-vdW-DF2 relaxation of a slab in our DFT code, 5 runs (76 atoms): 40 to 73 s each on 16 vCPUs (AMD EPYC).", "rev-vdW-DF2 single point on a slab in our DFT code, with a search for lower electronic states, 4 runs (76 to 80 atoms): 20 to 619 s each on 16 vCPUs (AMD EPYC, Intel Xeon).", "a search for a fragment's poses with the learned potential PET-MAD (68 atoms): 349 s on 16 vCPUs (AMD EPYC).", "a search for a step's saddles with the learned potential PET-MAD, 2 runs (68 to 80 atoms): 430 to 1,170 s each on 16 vCPUs (AMD EPYC).", "a search for a fragment's poses among spectators with the learned potential PET-MAD (80 atoms): 308 s on 16 vCPUs (AMD EPYC).", "rev-vdW-DF2 search for a saddle and its ends in our DFT code, with the learned potential PET-MAD choosing the steps (80 atoms): 2,003 s on 16 vCPUs (Intel Xeon).", "r²SCAN+rVV10 single point on a slab in our DFT code, with a search for lower electronic states, 2 runs (76 to 80 atoms): 150 to 169 s each on 16 vCPUs (AMD EPYC).", "optB88-vdW single point on a slab in our DFT code, with a search for lower electronic states, 2 runs (76 to 80 atoms): 46 to 68 s each on 16 vCPUs (AMD EPYC).", "RPBE single point on a slab in our DFT code, with a search for lower electronic states, 2 runs (76 to 80 atoms): 35 to 46 s each on 16 vCPUs (AMD EPYC).", "rev-vdW-DF2 force constants of an adsorbate by finite differences in our DFT code (80 atoms): 1,372 s on 16 vCPUs (Intel Xeon)."]}